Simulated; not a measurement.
{"formula": "Ti2NbFe3", "space_group": "P4/mmm", "property": "relaxed structure and formation energy", "method": {"name": "r²SCAN", "program": "dft", "known_error": "On magnetic metals in our tests, it missed measured formation enthalpies by 0.08 eV per atom and volumes by 2% on average. Its competing phases and elements may have used any of our builds. Put on one zero, their energies agreed within 0.13 meV per atom in nine of ten, but about one magnetic run in fifty ended in another state."}, "notes": ["A learned potential took the relaxation's first steps, and DFT finished it. No distortion of lower symmetry was looked for, except any that an order of spins or orbitals brings, so the crystal may be unstable against one.", "The hull is built from a list of measured and predicted phases of these elements, in the same method. Most of those were relaxed by a learned potential and then loosely by DFT, which in a few left the potential's cell as it was.", "In our tests the cohesive energies of 22 transition metals missed by 0.4 eV per atom on average, and a compound carries its elements' errors in proportion.", "The states at the Fermi level are averaged over about 0.1 eV.", "A label such as Fe1 counts that element's sites, in the structure's order.", "The formation energy is relative to ω-Ti (lower in r²SCAN than its usual form), bcc Nb and ferromagnetic bcc Fe.", "Our list of phases has no other structure of this formula, so none was compared.", "r²SCAN puts the magnetic metals Cr, Fe and Co too low in energy beside many of their compounds, so one that has been made can seem unstable, most of all where that element is among its competing phases. In our tests, the formation energies of CoSb, Co₂P, Zr₂Co, HfCo₂, FeGe, FeSi and Cr₃Si lay about 0.1 to 0.2 eV per atom above measured ones, but those of Pt's alloys with Cr or Fe (CrPt₃, FePt, FePt₃ and Fe₃Pt) lay about as far below.", "r²SCAN can give a metal moments that are too large, or that the real one lacks, and can choose the wrong order."], "values": {"formation_energy_eV_per_atom": -0.114, "energy_above_hull_meV_per_atom": 71, "cohesive_energy_eV_per_atom": 5.08, "band_gap_eV": 0.0, "states_at_fermi_level_per_eV_per_atom": 0.79, "unenhanced_sommerfeld_coefficient_mJ_per_K2_per_mol_of_atoms": 1.86, "density_g_per_cm3": 7.09, "volume_Å3_per_atom": 13.9, "magnetic_order": "ferrimagnetic", "kind_of_order_is_decided_in_this_method": true, "net_moment_μB_per_formula_unit": 2.03, "dimensions_of_bonding": 3, "is_polar": false, "nearest_neighbours_Å": {"Ti–Fe": 2.61, "Nb–Fe": 2.64}, "neighbours": {"Ti": "8 Fe (4 at 2.61 and 4 at 2.62 Å), 5 Ti (1 at 2.97 and 4 at 3.03 Å) and 1 Nb at 3.06 Å", "Nb": "8 Fe at 2.64 Å, 4 Nb at 3.03 Å and 2 Ti at 3.06 Å", "Fe1": "8 Ti at 2.61 Å and 6 Fe (2 at 3.00 and 4 at 3.03 Å)", "Fe2": "4 Ti at 2.62 Å, 4 Nb at 2.64 Å and 6 Fe (1 at 3.00, 4 at 3.03 and 1 at 3.09 Å)"}, "lowest_mixture_of_other_formulas": [{"formula": "TiFe2", "space_group": "Fd-3m", "share_of_atoms": 0.5, "formation_energy_eV_per_atom": -0.218, "structure_is_by_analogy": true}, {"formula": "TiFe", "space_group": "Pm-3m", "share_of_atoms": 0.333, "formation_energy_eV_per_atom": -0.228, "structure_is_from": "the Materials Project"}, {"formula": "Nb", "share_of_atoms": 0.167}], "energy_above_that_mixture_meV_per_atom": 71}, "structure": {"cell": {"a": 3.028, "c": 9.095}, "sites": [["Ti", "2g", 0, 0, 0.3367], ["Nb", "1a", 0, 0, 0], ["Fe", "1d", 0.5, 0.5, 0.5], ["Fe", "2h", 0.5, 0.5, 0.1699]], "relaxed_in": "r²SCAN", "before_relaxation": {"source": "a calculated one from the Alexandria database", "space_group": "P4/mmm", "cell": {"a": 2.987, "c": 9.023}, "sites": [["Ti", "2g", 0, 0, 0.3369], ["Nb", "1a", 0, 0, 0], ["Fe", "1d", 0.5, 0.5, 0.5], ["Fe", "2h", 0.5, 0.5, 0.1753]]}}, "notes_on_the_results": {"notes": ["The TiFe₂ in the mixture lies 7 meV per atom below a measured form, which is in space group P6_3/mmc (COD 1539904)."]}, "run_times": {"relaxation_and_ground_state": ["The learned potential PET-OMat, first guess at the structure, which DFT may not use (6 atoms): 8 s on 4 vCPUs (Intel Xeon).", "r²SCAN single point, 2 runs (6 atoms, spin-polarised): 30 s (486 k-points, light settings) and 82 s (128 k-points) on 4 vCPUs (AMD EPYC).", "r²SCAN relaxation, 5 runs (spin-polarised): from 20 s (12 atoms, 216 k-points, 7 steps) to 38 s (12 atoms, 512 k-points, 5 steps) on 16 vCPUs (AMD EPYC), summing to 2.2 min.", "r²SCAN single point, 28 runs: from 8 s (6 atoms, 486 k-points, light settings) to 56 s (12 atoms, 243 k-points, spin-polarised, light settings) on 4 vCPUs (AMD EPYC), summing to 9.3 min.", "r²SCAN single point, 12 runs (12 atoms, spin-polarised): from 10 s (294 k-points, light settings) to 67 s (400 k-points, light settings) on 16 vCPUs (AMD EPYC), summing to 4.7 min.", "r²SCAN single point with band energies (6 atoms, 1,024 k-points, bands at 234 k-points, spin-polarised): 13 s on 16 vCPUs (AMD EPYC).", "Together these used 2.6 vCPU-hours."]}}